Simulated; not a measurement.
{"formula": "CaNi2Si3", "space_group": "C2/m", "property": "plasma frequency and Fermi velocity", "method": {"name": "r²SCAN", "program": "The DFT code and BoltzTraP2 26.3.1", "known_error": "In our tests on 28 metals, its plasma frequencies missed the measured ones by 13% in the median and were mostly too high, most of all in the magnets Fe and FeSn, at 1.7 and 2.6 times the measured."}, "notes": ["BoltzTraP2 interpolated the bands from 1828 irreducible k-points. The sums over the Fermi surface are at 300 K, without spin–orbit coupling. The plasma frequency is Drude's, unscreened. All electrons are taken to have one mean free path λ, which isn't calculated. Correlations that make electrons heavier are left out."], "structure": {"cell": {"a": 15.303, "b": 3.84, "c": 9.236, "beta": 105.59}, "sites": [["Ca", "2a", 0, 0, 0], ["Ca", "4i", 0.1509, 0, 0.705], ["Ni", "4i", 0.2036, 0, 0.1016], ["Ni", "4i", 0.3543, 0, 0.5577], ["Ni", "4i", 0.4951, 0, 0.2433], ["Si", "2d", 0, 0.5, 0.5], ["Si", "4i", 0.0513, 0, 0.3595], ["Si", "4i", 0.2206, 0, 0.3704], ["Si", "4i", 0.3502, 0, 0.0581], ["Si", "4i", 0.3628, 0, 0.8088]], "relaxed_in": "r²SCAN", "starting_structure": "a calculated one from the Alexandria database"}, "values": {"plasma_frequency_eV": 3.85, "rms_fermi_velocity_1e5_m_per_s": 5.88, "resistivity_times_mean_free_path_1e-16_ohm_m2": 20.3, "lowest_plasma_frequency_eV": 2.0, "highest_plasma_frequency_eV": 5.64, "resistivity_times_mean_free_path_along_best_axis_1e-16_ohm_m2": 9.86, "resistivity_times_mean_free_path_along_worst_axis_1e-16_ohm_m2": 66.4}, "ground_state": {"method": "r²SCAN", "program": "dft", "energy_above_hull_meV_per_atom": 54, "magnetic_order": "none"}, "notes_on_the_results": {"notes": ["The plasma frequency is 5.64 eV along b, 2.95 at 23° from [10−1] and 2.00 at 5° from [101], with a root mean square of 3.85. On their own k-mesh, these sums have 0.24 states per eV and atom at the Fermi level.", "The resistivity times λ is 9.86 × 10⁻¹⁶ Ω m² along b, 32.3 at 22° from [10−1] and 66.4 at 7° from [101], with a harmonic mean of 20.3."]}, "run_times": {"this_property": ["r²SCAN single point with band energies, 8 runs (18 atoms, 200 k-points): from 16 s (bands at 82 k-points) to 48 s (bands at 914 k-points) on 16 vCPUs (AMD EPYC), summing to 4.1 min.", "BoltzTraP2, band interpolation and Boltzmann transport, 4 runs (18 atoms): from 4 s (8 bands, 82 irreducible k-points) to 19 s (9 bands, 1,828 irreducible k-points) on 4 vCPUs (AMD EPYC), summing to 32 s.", "Together these used 68 vCPU-minutes."]}}